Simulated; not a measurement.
{"formula": "PaRuP", "space_group": "P-6m2", "property": "optical response and colour of a metal", "method": {"name": "r²SCAN", "program": "dft", "known_error": "In our tests on 21 metals, its reflectance near 633 nm missed the measured one by 4 percentage points in the median, but by 19 to 28 in copper, TiN and AuAl₂, and in an earlier test by 38 in VN."}, "notes": ["The spectrum is that of independent particles, without local fields or spin–orbit coupling. The free electrons' damping isn't calculated, but taken as 0.1 eV. The transitions between bands are smeared by 0.1 eV, and their lifetimes, which would smooth peaks and dips, are left out.", "A reflectance is a flat surface's at normal incidence, and the colour is that of its mirror reflection in daylight. They and ε are means over polarisations. The film is free-standing and has that mean ε, and the sunlight is AM1.5G. The sphere is far smaller than the wavelength, and a value for a range is a mean over photon energy. The dip is the lowest clear local minimum from 390 to 750 nm, and its place is only rough.", "Correlation, which makes the electrons of a narrow f band heavier, is left out, so the real plasma energies are probably lower. r²SCAN misplaces the f levels of Pa, so the transitions from or to them are unreliable.", "The lowest plasmon is taken as the first energy at which ε₁ rises through zero with an ε₂ under 2, or under 5 if that zero is sharp. The strongest peak of energy loss can lie far higher. Over 8 eV ε₁ often grazes zero, so the plasmon can be many eV wide, and another zero could have counted. Its energy hasn't been tested against measurement.", "The remaining notes are on the crystal's structure and ground state.", "Few compounds of Pa have been made, so a missing competing phase is likelier than usual.", "DFT can miss strong correlation in the 5f bands of protactinium, so the real states at the Fermi level may be quite different."], "structure": {"cell": {"a": 4.161, "c": 3.595}, "sites": [["Pa", "1a", 0, 0, 0], ["Ru", "1d", "1/3", "2/3", 0.5], ["P", "1f", "2/3", "1/3", 0.5]], "relaxed_in": "r²SCAN", "starting_structure": "a calculated one from the Alexandria database"}, "values": {"unscreened_plasma_energy_of_free_electrons_eV": 2.99, "least_unscreened_plasma_energy_over_polarisations_eV": 2.33, "polarisation_of_plasmon_and_onset": "along c", "lowest_plasmon_eV": 17.22, "interband_onset_eV": null, "reflectance_percent": {"450 nm": 56, "550 nm": 52, "633 nm": 55, "650 nm": 54}, "permittivity_at_633_nm": {"ε1": 12, "ε2": 29}, "dip_in_reflectance": {"wavelength_nm": 740, "reflectance_percent": 49}, "interband_ε2": {"0.5 eV": 67, "0.75 eV": 42, "1 eV": 24, "1.25 eV": 27, "1.5 eV": 20, "2 eV": 30, "3 eV": 15, "5 eV": 12}, "colour_CIELAB": {"L*": 78, "a*": 4, "b*": -2, "C*": 4}, "sunlight_absorbed_by_an_opaque_piece_percent": 44, "daylight_through_a_10_nm_film_percent": 18, "width_of_hyperbolic_range_eV": 0.37, "absorption_of_a_small_sphere_in_water_um2_per_um3": {"400 to 700 nm": 12, "700 to 1350 nm": 4.6}, "mean_interband_ε2_from_800_to_2500_nm": 34}, "ground_state": {"method": "r²SCAN", "program": "dft", "energy_above_hull_meV_per_atom": 11, "magnetic_order": "none"}, "notes_on_the_results": {"notes": ["The free electrons' plasma energy is 2.99 eV (2.3 across c and 4.0 along c). The plasmon is given for light polarised along c, where the crystal conducts best. That polarisation's ε₁ first rises through zero at 0.35 eV, but with an ε₂ of 160 that is too damped to count as a plasmon. The lowest zero that is sharp, or has little loss, is the plasmon at 17.22 eV.", "Up to 8 eV, the mean ε₂ of the transitions between bands has local peaks of 70 at 0.6 eV, 30 at 2.0 eV, 14 at 4.7 eV and 13 at 6.6 eV. For light polarised along c, the ε₂ of the transitions between bands is already over 1 at 0.3 eV, the lowest energy that is looked at, so no onset is given. A clear window, in which it stays under 1 just above the plasmon, is looked for only where the plasmon lies under 5 eV.", "At 633 nm, depending on the polarisation, it reflects 58% across c and 49% along c, a contrast of 9 points.", "Between 0.5 and 5 eV, a small sphere of it in water absorbs with its most prominent peak at 4.00 eV, where its cross-section for each volume is 37 μm² per μm³ and ε is 0.83 + 9.1i for the polarisation that absorbs most. The sphere's plasmon needs ε₁ near −3.5 and a small ε₂.", "From 0.75 eV to 1.12 eV the crystal is hyperbolic: ε₁ is negative for one polarisation and positive for another, and in both larger in size than ε₂. The loss matters least at 0.94 eV, where ε is 30 + 23i across c and −50 + 31i along c. Its lower end is set by the negative ε₁, and just beyond it ε is −88 + 93i along c. Its upper end is set by the positive ε₁, and just beyond it ε is 31 + 31i across c."]}, "run_times": {"this_property": ["r²SCAN single point with independent-particle optics (3 atoms, 1,452 k-points, 52 bands, k·p interpolation between the k-points): 49 s on 4 vCPUs (Intel Xeon)."]}}